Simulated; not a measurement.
{"formula": "SrYb4Si5O17", "space_group": "P2_1/m", "property": "electric field gradients and quadrupole couplings", "method": {"name": "r²SCAN", "program": "dft", "known_error": "In our tests on 74 crystals, none a known magnet or with a U, 83 quadrupole couplings lay typically 10% from the measured ones, but small ones can be far off, and in four salts with nearly degenerate d orbitals Fe's Mössbauer splittings were mostly 1.6 to 3 times too large."}, "notes": ["The gradients are for atoms at rest. Vzz is the tensor's principal value of largest size. A coupling is the size of eQVzz/h, for the isotope's tabulated quadrupole moment Q (Stone, IAEA, INDC(NDS)-0833, 2021). A site's number counts its element's sites in the structure's order.", "Spin–orbit coupling is left out, which can move the gradients at and beside Yb. In our tests it moved some heavy elements' by next to nothing, and Bi's in Bi₂Se₃ by over half.", "The gradients are those of the magnetic state, whose order, uneven filling of the orbitals or slight distortion can give a site a gradient or an asymmetry that the structure's symmetry forbids. Where it makes a site's atoms differ, the largest is given. An NQR line leaves out the hyperfine field of that order, which would split it.", "The remaining notes are on the crystal's structure and ground state.", "r²SCAN binds trivalent Yb too weakly, by about 0.6 eV for each Yb atom beyond its usual error, and divalent YbCl₂ by 0.4, in our tests against measurement. It also puts Yb's filled 4f levels too high, which narrows the gap of a compound of divalent Yb or closes it.", "Beside the open 4f shell of trivalent Ce, Eu or Yb, the gap in r²SCAN usually opens at the 4f levels, and was 4 to 8 times too narrow in our tests on five oxides.", "With spin–orbit coupling a gap in r²SCAN is usually too narrow, so it needn't be nearer the real one than the gap without.", "r²SCAN can choose the wrong magnetic order, or give one to a crystal that really has none."], "caution": "Some of these results are doubtful; see the notes after them.", "structure": {"cell": {"a": 5.475, "b": 19.483, "c": 6.79, "beta": 106.48}, "sites": [["Sr", "2e", 0.2476, 0.25, 0.2725], ["Yb", "4f", 0.3009, 0.0398, 0.615], ["Yb", "4f", 0.35, 0.6587, 0.0259], ["Si", "2e", 0.0686, 0.25, 0.7669], ["Si", "4f", 0.1981, 0.0619, 0.0956], ["Si", "4f", 0.2301, 0.6354, 0.5034], ["O", "2a", 0, 0, 0], ["O", "2e", 0.3602, 0.25, 0.9129], ["O", "2e", 0.8694, 0.25, 0.9045], ["O", "4f", 0.0238, 0.1832, 0.6141], ["O", "4f", 0.0461, 0.131, 0.1177], ["O", "4f", 0.1027, 0.5621, 0.5297], ["O", "4f", 0.3701, 0.0744, 0.937], ["O", "4f", 0.3779, 0.034, 0.3143], ["O", "4f", 0.3768, 0.6734, 0.7142], ["O", "4f", 0.4137, 0.6291, 0.3521]], "relaxed_in": "r²SCAN", "starting_structure": "a calculated one from the Materials Project"}, "values": {"sites": {"Sr": {"Vzz_1e21_V_per_m2": 7.05, "asymmetry": 0.6, "isotope": "87Sr", "quadrupole_coupling_size_MHz": 52.0, "highest_NQR_line_MHz": 8.4}, "Yb1": {"Vzz_1e21_V_per_m2": null}, "Yb2": {"Vzz_1e21_V_per_m2": null}, "Si1": {"Vzz_1e21_V_per_m2": 1.51, "asymmetry": 0.59}, "Si2": {"Vzz_1e21_V_per_m2": 2.13, "asymmetry": 0.81}, "Si3": {"Vzz_1e21_V_per_m2": 3.26, "asymmetry": 0.52}, "O1": {"Vzz_1e21_V_per_m2": 9.1, "asymmetry": 0.08, "Vzz_axis": "towards a neighbouring Si", "isotope": "17O", "quadrupole_coupling_size_MHz": 5.63, "highest_NQR_line_MHz": 1.69}, "O2": {"Vzz_1e21_V_per_m2": 4.94, "asymmetry": 0.19, "Vzz_axis": "towards a neighbouring Si", "isotope": "17O", "quadrupole_coupling_size_MHz": 3.06, "highest_NQR_line_MHz": 0.911}, "O3": {"Vzz_1e21_V_per_m2": 5.54, "asymmetry": 0.06, "Vzz_axis": "towards a neighbouring Si", "isotope": "17O", "quadrupole_coupling_size_MHz": 3.43, "highest_NQR_line_MHz": 1.03}, "O4": {"Vzz_1e21_V_per_m2": 7.55, "asymmetry": 0.5, "Vzz_axis": "at 24° to its shortest bond (to Si)", "isotope": "17O", "quadrupole_coupling_size_MHz": 4.67, "highest_NQR_line_MHz": 1.34}, "O5": {"Vzz_1e21_V_per_m2": 4.93, "asymmetry": 0.54, "Vzz_axis": "towards a neighbouring Si", "isotope": "17O", "quadrupole_coupling_size_MHz": 3.05, "highest_NQR_line_MHz": 0.871}, "O6": {"Vzz_1e21_V_per_m2": 4.61, "asymmetry": 0.3, "Vzz_axis": "towards a neighbouring Si", "isotope": "17O", "quadrupole_coupling_size_MHz": 2.86, "highest_NQR_line_MHz": 0.842}, "O7": {"Vzz_1e21_V_per_m2": 4.5, "asymmetry": 0.44, "Vzz_axis": "towards a neighbouring Si", "isotope": "17O", "quadrupole_coupling_size_MHz": 2.78, "highest_NQR_line_MHz": 0.807}, "O8": {"Vzz_1e21_V_per_m2": 5.23, "asymmetry": 0.51, "Vzz_axis": "towards a neighbouring Si", "isotope": "17O", "quadrupole_coupling_size_MHz": 3.24, "highest_NQR_line_MHz": 0.928}, "O9": {"Vzz_1e21_V_per_m2": 4.6, "asymmetry": 0.37, "Vzz_axis": "towards a neighbouring Si", "isotope": "17O", "quadrupole_coupling_size_MHz": 2.85, "highest_NQR_line_MHz": 0.833}, "O10": {"Vzz_1e21_V_per_m2": 4.46, "asymmetry": 0.2, "Vzz_axis": "towards a neighbouring Si", "isotope": "17O", "quadrupole_coupling_size_MHz": 2.76, "highest_NQR_line_MHz": 0.82}}}, "ground_state": {"method": "r²SCAN", "program": "dft", "energy_above_hull_meV_per_atom": 1, "magnetic_order": "antiferromagnetic", "kind_of_order_is_decided_in_this_method": false}, "notes_on_the_results": {"notes": ["In 10²¹ V/m², Vzz comes out as +16.5 (asymmetry 0.88) at Yb1 and +12.0 (asymmetry 0.33) at Yb2. That isn't given as a value, since the f shell may be partly filled, and this calculation can't be relied on for which of its orbitals are filled.", "By Löwdin's projections, O1's p orbital along the axis of Vzz holds 1.59 electrons, and the two across it 1.82 each on average; O3's p orbital along the axis of Vzz holds 1.62 electrons, and the two across it 1.75 each on average; O4's p orbital along the axis of Vzz holds 1.59 electrons, and the two across it 1.79 each on average. These counts move charge from anions to cations, so they compare only between sites with like neighbours, and to about 0.03 electron. In our tests such counts followed large changes of a gradient, but not always those of about 10%.", "Where the asymmetry is near 1, Vzz's sign and axis say little.", "The remaining notes are on the crystal's structure and ground state.", "The magnetic order is undecided, since the lowest states are too close to rank with confidence.", "The ground state's band edges weren't searched for again with spin–orbit coupling, so its gap with that may be too wide."]}, "run_times": {"this_property": ["r²SCAN single point with electric field gradients (54 atoms, 60 k-points, spin-polarised): 23 min on 16 vCPUs (AMD EPYC).", "r²SCAN single point (54 atoms, 60 k-points, spin-polarised): 24 min on 16 vCPUs (AMD EPYC).", "Together these used 12 vCPU-hours."]}}